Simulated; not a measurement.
{"formula": "LuH2", "space_group": "Fm-3m", "property": "sound speeds, the Debye temperature, and rough estimates of the thermal conductivity", "method": {"name": "Christoffel's equation for sound, starting from the crystal as relaxed in rev-vdW-DF2", "program": "VASP 6.6.1", "run_in": "rev-vdW-DF2", "by_quantity": ["Debye temperature, longitudinal speed of sound, transverse speed of sound: rev-vdW-DF2, from the elastic constants"], "in_general": "The elastic constants, from strained cells in the ground state's own method, give the speeds and the Debye temperature. Cahill's model gives the conductivity of a glass, and Slack's formula a rough one for the crystal, with no scattering calculated and the anharmonicity guessed from Poisson's ratio. In our test on 51 measured crystals, with r²SCAN's elastic constants, Slack's was typically off by a factor of 2.6, either way. The ground state's own program gives the stresses. Our own scripts fit the elastic constants to them, and apply the published formulas."}, "structure": {"cell": {"a": 4.994}, "sites": [["Lu", "4a", 0, 0, 0], ["H", "8c", 0.25, 0.25, 0.25]], "relaxed_in": "rev-vdW-DF2", "starting_structure": "a measured one from the Crystallography Open Database"}, "values": {"longitudinal_sound_speed_of_a_polycrystal_in_km/s": 4.31, "shear_sound_speed_of_a_polycrystal_in_km/s": 2.54, "Debye_mean_of_the_sound_speeds_in_km/s": 2.79, "highest_sound_speed_in_any_direction_in_km/s": 4.59, "lowest_sound_speed_in_any_direction_in_km/s": 2.09, "acoustic_impedance_of_a_polycrystal_in_MRayl": 40.7, "Debye_temperature_from_the_elastic_constants_in_K": 380, "least_lattice_thermal_conductivity_at_300_K_by_Cahill's_model_in_W/(m_K)": 0.99, "lattice_thermal_conductivity_at_300_K_by_Slack's_formula_in_W/(m_K)": null}, "notes_on_the_results": {"notes": ["Sound, from the elastic constants by VASP's rev-vdW-DF2: in a polycrystal 4.31 km/s lengthwise and 2.54 in shear, from a bulk modulus of 94.3 GPa, a shear modulus of 60.7 GPa and a density of 9.44 g/cm³. Its acoustic impedance is 40.7 MRayl.", "The three waves' speeds in km/s are 3.98, 2.89 and 2.89 along a. Over all directions they range from 2.09 to 4.59.", "Debye temperature: 380 K, from a mean speed of 2.79 km/s, which is over the single crystal's directions and weights the slowest waves most.", "Cahill's model gives 0.99 W/(m K) at 300 K for the conductivity that its lattice would have as a glass, which is roughly the least that it could have.", "In rev-vdW-DF2 it is a metal, whose electrons carry and scatter heat, so Slack's estimate is left out."]}, "run_times": {"this_calculation": ["The learned potential PET-OMat, finite-difference Hessian to precondition DFT's relaxation, 2 runs (3 atoms): 6 to 7 s each on 4 vCPUs (Intel Xeon).", "VASP, rev-vdW-DF2 relaxation in a fixed cell for the elastic constants, 2 runs (3 atoms, 21×21×21 k-mesh, 2 steps): 1.8 to 3.5 min each on 16 vCPUs (AMD EPYC).", "Together these used 86 vCPU-minutes."]}}